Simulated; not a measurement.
{"property": "binding energies and charge levels of a defect pair", "host": "monoclinic HfO₂", "formula": "HfO2", "space_group": "P2_1/c", "defect": "Sc on a site of Hf next to an interstitial Li", "symbol": "Sc_Hf–Li_i", "method": "The defects' values and the gaps are calculated by DFT, and not measured. The main ones are the hybrid HSE06's, with PBE0's and r²SCAN's beside them where those were obtained. The program is the DFT code, a plane-wave PAW code, at 420 eV, with one mean-value k-point in each supercell. In every functional the cell is held at r²SCAN's lattice, and the host's sites and the distances between them are r²SCAN's. At each charge r²SCAN relaxed many starts in the small cell (sites, bonds made or broken, spins and random moves), and the best of those in the main cell. HSE06 then relaxed the best few at the charges that might be stable, with further starts where a carrier might settle on one atom. PBE0, whose gap is wider, relaxed HSE06's lowest states again. Charged cells have Kumagai and Oba's correction (Phys. Rev. B 89, 195205), by our own code, with the static permittivity. Band edges are the perfect crystal's in the same functional, a hybrid's from a coarse mesh plus r²SCAN's change to a fine one, and they aren't shifted to the measured gap. As a check of the size, r²SCAN's lowest structures were relaxed again in the large cell. There is no spin–orbit coupling, dispersion term or vibrational energy. Each run's spin is collinear and fixed. Open shells with no net spin were tried only on dangling bonds in a covalent crystal, or where some moments had turned over by themselves. Holes on separate anions were mostly tried only with parallel spins, so their net spin is undecided.", "known_error": "Against 60 measured levels of pairs, most of them in Si and none a deep one in an oxide, this method's HSE06 missed by 0.09 eV on average and by at most 0.42, so close levels or spins may be in the wrong order, and 14 of the 60 came out metastable or at or beyond a band's edge. Against 18 measured binding energies HSE06 missed by 0.21 eV on average and by at most 0.74, nearly always binding too strongly. Other functionals' values weren't checked against measurements. Levels in wide-gap oxides and nitrides are probably less sure, since they move with the share of exact exchange. The large cell moved about 95% of r²SCAN's levels and bindings by 0.09 eV or less, though it tends to move a layered host's further. Searching 61 defects again, with three times the random moves, found a lower state in HSE06 for 5 of them, by 0.2 to 0.5 eV, and at 7 of 183 stable charges.", "definitions": "The two parts are nearest neighbours of their kinds of site, and an interstitial lies beside its partner or on an atom beside it. A binding energy is the separate parts' energy less the pair's, so it's positive where they attract. At a fixed charge the parts share it in the cheapest way that their counted states allow, which may leave a hole (h⁺) or an electron (e⁻) to the crystal. At a given Fermi level each has its own stable charge, and electrons come and go at that level. A neutral defect is the lowest of its neutral state and its charged ones with their carriers given to the crystal, at the band's edge or self-trapped. Each charge has the lowest sites, shape and spin that were found for it, so a level may join states on unlike sites. Levels are thermodynamic. Stable charges, structures and unlabelled values are HSE06's. A level at or just beyond an edge is of a localised state, and may lie inside the real gap, above all where HSE06's is too narrow. Another functional's values are for the same charges, from its own valence band, and may lie outside its own gap. They're left out where no such state was obtained in it, or its lowest isn't counted. A state isn't counted if a carrier has over 30% of its weight spread on the far half of the atoms, so shallow, hydrogen-like levels are missing, and such a donor or acceptor shows as charged across the gap. Nor is one in which the host breaks down at an extreme charge, by joining its anions with more holes than the parts bring or by further atoms leaving their sites, though most that have a milder charge's shape do count, as do most pairs with v_O at +2. Such states weren't searched in full. A state's energy is its cell's less the perfect cell's, with its electrons exchanged at the valence band's top and no reservoir for its atoms. Its nearest atoms are in Å from its middle. An atom's moment is the spin in its share of the cell, which can be a neighbour's dangling bond's. A small v is a vacancy.", "notes_with_values_in_HSE06_unless_they_name_another_method": ["Some of these results are doubtful; see the notes after them."], "band_gap_eV": {"HSE06": 5.69, "PBE0": 6.45, "r2SCAN": 4.59}, "binding_energies": {"at_fixed_charge": [{"reaction": "Sc_Hf(0) + Li_i(+1) → Sc_Hf–Li_i(+1)", "binding_eV": {"HSE06": 0.3, "PBE0": 0.31}}, {"reaction": "Sc_Hf(-1) + Li_i(+1) → Sc_Hf–Li_i(0)", "binding_eV": {"HSE06": 0.54, "PBE0": 0.55, "r2SCAN": 0.54, "r2SCAN_in_the_large_cell": 0.54}}, {"reaction": "Sc_Hf(-1) + Li_i(0) → Sc_Hf–Li_i(-1)", "binding_eV": {"HSE06": 0.32, "PBE0": 0.32, "r2SCAN": 0.24, "r2SCAN_in_the_large_cell": 0.25}}], "by_fermi_level_in_HSE06": [{"fermi_level": "the host's own trapped hole's", "reaction": "Sc_Hf(+1) + Li_i(+1) + e⁻ → Sc_Hf–Li_i(+1)", "doubt": "Undecided, since in HSE06 it would move by -1.1 eV with the rearranged states that aren't counted.", "binding_eV": {"HSE06": 0.14}}, {"fermi_level": "mid-gap", "reaction": "Sc_Hf(-1) + Li_i(+1) → Sc_Hf–Li_i(0)", "binding_eV": {"HSE06": 0.54}}, {"fermi_level": "the conduction band's bottom", "reaction": "Sc_Hf(-1) + Li_i(-1) → Sc_Hf–Li_i(-1) + e⁻", "binding_eV": {"HSE06": 0.05}}], "between_neutral_defects_in_HSE06": {"binding_eV": {"HSE06": 5.42}, "with_their_carriers_in_the_crystal": []}}, "stable_charges_in_HSE06": [1, 0, -1], "charge_transition_levels": [{"transition": "(+1/0)", "above_valence_band_eV": {"HSE06": 0.32, "PBE0": 0.7}, "below_conduction_band_in_HSE06_eV": 5.37}, {"transition": "(0/-1)", "above_valence_band_eV": {"HSE06": 5.65, "PBE0": 6.06, "r2SCAN": 4.87, "r2SCAN_in_the_large_cell": 4.87}, "below_conduction_band_in_HSE06_eV": 0.04}], "levels_at_or_just_beyond_an_edge_in_HSE06": [{"transition": "(-1/-2)", "above_valence_band_eV": {"HSE06": 5.7, "PBE0": 6.1, "r2SCAN": 4.84, "r2SCAN_in_the_large_cell": 4.82}, "below_conduction_band_in_HSE06_eV": -0.01, "below_conduction_band_in_PBE0_eV": 0.35}], "parts_alone": {"Sc_Hf": {"stable_charges_in_HSE06": [1, 0, -1], "charge_transition_levels": [{"transition": "(+1/0)", "above_valence_band_eV": {"HSE06": 0.27, "PBE0": 0.65}, "below_conduction_band_in_HSE06_eV": 5.42}, {"transition": "(0/-1)", "above_valence_band_eV": {"HSE06": 0.56, "PBE0": 0.94}, "below_conduction_band_in_HSE06_eV": 5.13}]}, "Li_i": {"stable_charges_in_HSE06": [1, -1], "charge_transition_levels": [{"transition": "(+1/-1)", "above_valence_band_eV": {"HSE06": 5.42, "PBE0": 5.82, "r2SCAN": 4.61, "r2SCAN_in_the_large_cell": 4.6}, "below_conduction_band_in_HSE06_eV": 0.27}], "levels_of_metastable_charges_between": [{"transition": "(+1/0)", "above_valence_band_eV": {"HSE06": 5.43, "PBE0": 5.83, "r2SCAN": 4.58, "r2SCAN_in_the_large_cell": 4.58}, "below_conduction_band_in_HSE06_eV": 0.26}, {"transition": "(0/-1)", "above_valence_band_eV": {"HSE06": 5.41, "PBE0": 5.81, "r2SCAN": 4.65, "r2SCAN_in_the_large_cell": 4.63}, "below_conduction_band_in_HSE06_eV": 0.28}]}}, "states": [{"method": "HSE06", "charge": 1, "stable_for_fermi_levels_eV": [0.0, 0.32], "net_spin_μB": 1, "structure": "One Li lies between the sites, with 5 O at 1.83 to 2.14 Å, 1 Sc at 2.43 Å and 3 Hf at 2.66 to 2.85 Å. One Sc lies on a 7-fold site of Hf, with 7 O at 2.03 to 2.27 Å and 1 Li at 2.43 Å. Those two atoms are 2.43 Å apart. Its largest moments, in μB, are 0.80 on O.", "energy_eV": {"HSE06": 13379.957}, "of_which_Kumagai_Oba_correction_eV": -0.006, "nearest_atoms": ["Li -0.67 -0.28 0.97", "Sc 0.67 0.28 -0.97", "O -1.69 -1.71 1.51", "O -1.13 0.77 2.47", "O 1.06 -1.23 0.62", "O 2.13 1.38 -1.87", "O -0.75 1.52 -0.05", "O -0.27 0.87 -2.75", "O -1.18 -0.87 -1.02", "O 1.58 -1.35 -2.04", "O 1.65 1.28 0.81", "Hf -2.97 -0.25 2.30", "Hf 0.05 -2.86 1.81", "O 0.67 -1.38 3.20", "Hf 0.07 2.35 1.78"], "next_state_found": {"method": "HSE06", "higher_by_eV": {"HSE06": 0.04}, "net_spin_μB": 1, "structure": "One Li lies between the sites, with 5 O at 1.80 to 2.32 Å, 1 Sc at 2.43 Å and 2 Hf at 2.67 to 2.74 Å. One Sc lies on a 7-fold site of Hf, with 7 O at 2.06 to 2.36 Å and 1 Li at 2.43 Å. Those two atoms are 2.43 Å apart. Its largest moments, in μB, are 0.78 on O and 0.10 on O."}}, {"method": "HSE06", "charge": 0, "stable_for_fermi_levels_eV": [0.32, 5.65], "net_spin_μB": 0, "structure": "One Li lies between the sites, with 5 O at 1.84 to 2.09 Å, 1 Sc at 2.36 Å and 1 Hf at 2.63 Å. One Sc lies on a 7-fold site of Hf, with 7 O at 2.06 to 2.38 Å and 1 Li at 2.36 Å. Those two atoms are 2.36 Å apart.", "energy_eV": {"HSE06": 13380.273}, "of_which_Kumagai_Oba_correction_eV": 0, "nearest_atoms": ["Li -0.68 -0.25 0.94", "Sc 0.68 0.25 -0.94", "O -1.59 -1.69 1.59", "O -1.03 0.78 2.52", "O -0.17 0.89 -2.69", "O -1.16 -0.85 -0.97", "O 2.20 1.37 -1.79", "O 1.15 -1.21 0.69", "O -0.61 1.63 0.02", "O 1.69 -1.35 -1.98", "O 1.76 1.30 0.90", "Hf -2.88 -0.23 2.37", "Hf 0.14 -2.84 1.88", "Hf 0.16 2.37 1.85", "O 0.78 -1.35 3.28", "Hf -2.33 -2.38 -0.31"], "next_state_found": {"method": "HSE06", "higher_by_eV": {"HSE06": 0.16}, "net_spin_μB": 0, "structure": "One Li lies between the sites, with 4 O at 1.78 to 2.00 Å, 1 Sc at 2.47 Å and 3 Hf at 2.69 to 2.76 Å. One Sc lies on a 7-fold site of Hf, with 7 O at 1.99 to 2.39 Å and 1 Li at 2.47 Å. Those two atoms are 2.47 Å apart."}}, {"method": "HSE06", "charge": -1, "stable_for_fermi_levels_eV": [5.65, 5.69], "net_spin_μB": 1, "structure": "One Li lies between the sites, with 5 O at 1.83 to 2.28 Å, 1 Sc at 2.38 Å and 1 Hf at 2.60 Å. One Sc lies on a 7-fold site of Hf, with 7 O at 2.07 to 2.37 Å and 1 Li at 2.38 Å. Those two atoms are 2.38 Å apart. Its largest moments, in μB, are 0.29 on Hf.", "energy_eV": {"HSE06": 13385.924}, "of_which_Kumagai_Oba_correction_eV": 0.157, "nearest_atoms": ["Li -0.76 -0.20 0.90", "Sc 0.76 0.20 -0.90", "O -1.47 -1.74 1.57", "O -0.96 0.73 2.55", "O -0.54 1.60 0.04", "O -1.09 -0.88 -0.96", "O -0.10 0.84 -2.67", "O 2.27 1.33 -1.76", "O 1.76 -1.38 -1.96", "O 1.25 -1.26 0.69", "O 1.82 1.26 0.93", "Hf -2.85 -0.36 2.44", "Hf 0.22 2.32 1.88", "Hf -2.26 -2.42 -0.29", "O -3.36 1.18 0.93"], "next_state_found": {"method": "HSE06", "higher_by_eV": {"HSE06": 0.08}, "net_spin_μB": 1, "structure": "One Li lies between the sites, with 5 O at 1.82 to 2.12 Å, 1 Hf at 2.46 Å and 1 Sc at 2.51 Å. One Sc lies on a 7-fold site of Hf, with 7 O at 2.10 to 2.32 Å and 1 Li at 2.51 Å. Those two atoms are 2.51 Å apart. Its largest moments, in μB, are 0.25 on Hf and 0.19 on Hf."}}, {"method": "HSE06", "charge": -2, "stable_for_fermi_levels_eV": null, "net_spin_μB": 0, "structure": "One Li lies between the sites, with 4 O at 1.80 to 2.08 Å, 1 Sc at 2.49 Å and 5 Hf at 2.63 to 2.81 Å. One Sc lies on a 7-fold site of Hf, with 7 O at 2.02 to 2.25 Å and 1 Li at 2.49 Å. Those two atoms are 2.49 Å apart.", "energy_eV": {"HSE06": 13391.621}, "of_which_Kumagai_Oba_correction_eV": 0.522}, {"method": "HSE06", "charge": -3, "stable_for_fermi_levels_eV": null, "net_spin_μB": 1, "structure": "One Li lies 0.84 Å from a 7-fold site of Hf, with 4 O at 1.82 to 2.08 Å, 1 Sc at 2.56 Å and 1 Hf at 2.85 Å. One Sc lies between the sites, with 5 O at 2.02 to 2.20 Å, 1 Li at 2.56 Å and 1 Hf at 2.83 Å. Those two atoms are 2.56 Å apart. Its largest moments, in μB, are 0.24 on Sc and 0.21 on Hf.", "energy_eV": {"HSE06": 13398.218}, "of_which_Kumagai_Oba_correction_eV": 1.011}, {"method": "HSE06", "charge": -4, "stable_for_fermi_levels_eV": null, "net_spin_μB": 0, "structure": "One Li lies between the sites, with 4 O at 1.80 to 2.12 Å, 1 Sc at 2.59 Å and 5 Hf at 2.59 to 2.79 Å. One Sc lies on a 7-fold site of Hf, with 7 O at 2.04 to 2.30 Å and 1 Li at 2.59 Å. Those two atoms are 2.59 Å apart.", "energy_eV": {"HSE06": 13403.727}, "of_which_Kumagai_Oba_correction_eV": 1.68}], "search": {"charges_tried": [-6, -5, -4, -3, -2, -1, 0, 1, 2], "r2SCAN_relaxations_in_the_small_cell": 521, "r2SCAN_relaxations_in_the_main_cell": 60, "HSE06_relaxations": 27}, "host_crystal": {"lattice": "relaxed in r²SCAN", "primitive_cell_Å": ["5.1140 0.0000 -0.0063", "0.0000 5.1815 0.0000", "-0.8642 0.0000 5.2243"], "atoms_Å": ["Hf 0.8923 0.2168 1.5230", "Hf 3.3574 4.9648 3.6950", "Hf 3.7896 2.8075 1.0828", "Hf 0.4602 2.3740 4.1351", "O -0.1845 3.8465 2.7241", "O 4.4343 1.3350 2.4938", "O 4.0022 1.2557 5.1060", "O 0.2476 3.9258 0.1120", "O 1.6318 0.8613 3.4243", "O 2.6180 4.3202 1.7937", "O 2.1859 3.4521 4.4058", "O 2.0639 1.7294 0.8121"], "static_permittivity_in_r2SCAN_xx_yy_zz": [19.8, 18.3, 15.0], "supercells": {"small": {"atoms": 96, "nearest_image_Å": 10.6}, "main": {"atoms": 144, "nearest_image_Å": 12.4, "matrix": [[-1, 2, -1], [1, 2, 1], [2, -1, -1]], "k_point": [0.23, -0.23, -0.208]}, "large": {"atoms": 288, "nearest_image_Å": 15.9}}}, "notes_on_the_results": {"notes_with_values_in_HSE06_unless_they_name_another_method": ["Sc_Hf–Li_i(-1) has more electrons than such parts usually hold, near the conduction band, so some may be the host's own.", "Sc_Hf(+1) has a state in which atoms of the host have joined or left their sites to take the further holes, which isn't counted. It would lie under the less positive charges for a Fermi level below 0.90 eV. The state that is given lies 0.98 eV above it.", "Sc_Hf(+2) has a state in which atoms of the host have joined or left their sites to take the further holes, which isn't counted. It would lie under the less positive charges for a Fermi level below 0.68 eV.", "Li_i(-1) has more electrons than such parts usually hold, near the conduction band, so some may be the host's own.", "In HSE06 the host traps a hole by itself, 0.10 eV from the band's edge, so a further one that a defect holds no more than 0.05 eV deeper isn't counted."]}, "run_times": ["search of many r²SCAN relaxations, four at a time, in the small cell, 12 runs (96 to 97 atoms): 1,711 to 4,636 s each on 16 vCPUs (AMD EPYC, Intel Xeon).", "r²SCAN relaxation, in the main cell, 61 runs: 79 to 1,029 s each on 8 vCPUs (AMD EPYC, Intel Xeon).", "HSE06 band edges, in the primitive cell (12 atoms): 17 s on 32 vCPUs (AMD EPYC).", "r²SCAN band edges, in the primitive cell, 2 runs (12 atoms): 8 to 42 s each on 32 vCPUs (AMD EPYC).", "HSE06 relaxation, in the main cell, 28 runs: 7 to 34 s each on one H100.", "r²SCAN relaxation, in the large cell: 94 s on 32 vCPUs (AMD EPYC).", "r²SCAN relaxation, in the large cell, 4 runs: 7 to 12 s each on one H100.", "PBE0 relaxation, in the main cell, 6 runs: 7 to 17 s each on one H100.", "PBE0 band edges, in the primitive cell (12 atoms): 15 s on 32 vCPUs (AMD EPYC)."]}